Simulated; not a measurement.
{"formula": "VRu3", "space_group": "P6_3/mmc", "property": "magnetic ground state among collinear orders", "method": {"name": "r²SCAN", "program": "dft", "known_error": "On metals of V to Ni other than oxides and halides in our tests, it told rightly whether a magnet has a net moment or is an antiferromagnet in 82 of 96, made strong magnets' net moments 14% too large on average, and gave moments to 13 of 22 that have no magnetic order. Its competing phases and elements may have used any of our builds. Put on one zero, their energies agreed within 0.13 meV per atom in nine of ten, but about one magnetic run in fifty ended in another state."}, "notes": ["The moments are spins alone, and a site's is that within a sphere whose radius is about 0.4 of its atom's shortest bond.", "The polarisation is averaged over about 0.1 eV.", "Moments that are too large can reverse the polarisation's sign, as they do in iron.", "In our tests r²SCAN made most magnetic metals' net moments too large, a few by over half. A weak moment can be several times too large, and even a large one may not be real."], "caution": "Some of these results are doubtful; see the notes after them.", "values": {"magnetic_order": "ferromagnetic", "kind_of_order_is_decided_in_this_method": true, "net_moment_μB_per_formula_unit": 0.31, "magnetisation_T": 0.067, "site_moments_μB": {"V": 0.52, "Ru": -0.1}, "spin_polarisation_at_fermi_level_percent": 12, "list_of_orders": [{"order": "parallel spins", "energy_meV_per_magnetic_atom": 0}, {"order": "no moments", "energy_meV_per_magnetic_atom": 5.0}]}, "structure": {"cell": {"a": 5.415, "c": 4.234}, "sites": [["V", "2c", "1/3", "2/3", 0.25], ["Ru", "6h", 0.8307, 0.6614, 0.25]], "relaxed_in": "r²SCAN", "starting_structure": "a calculated one from the Materials Project"}, "ground_state": {"method": "r²SCAN", "program": "dft", "energy_above_hull_meV_per_atom": 71}, "notes_on_the_results": {"notes": ["By their coarse meshes of k-points, the list's energies can be several meV off.", "DFT often gives a metal weak moments that the real one lacks, so this one's may not be real.", "This is the lowest state found from seven collinear starts. The list's distances and energies, per V, are from rougher runs with fewer k-points, on the structure relaxed from parallel spins. With the two compared states relaxed and with the full k-points, the best other state lies 8.2 meV per V higher."]}}